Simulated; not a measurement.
{"material": "amorphous Al₅₉Si₃₃Sr₈ oxide", "nominal_atomic_percent": {"Al": 22.48, "O": 61.9, "Si": 12.57, "Sr": 3.05}, "how_its_cells_were_made": "The learned potential PET-MAD-S 1.6 cooled 6 melts of about 98 atoms (starting temperature 3800 to 4100 K) at 84 to 91 K/ps, with its pressure corrected to DFT's, to 45% of their starting temperature, and then to 300 K in a few ps. VASP, in r²SCAN+rVV10 without spin, then relaxed each glass's atoms and volume at 0 K. Springs kept the hot anions from pairing. So fast a quench leaves more disorder than a real glass has, and the composition may really crystallise or unmix.", "cell": "Number 3 of 6. One cell's values scatter about the glass's.", "atoms_in_the_cell": {"Al": 22, "O": 60, "Si": 12, "Sr": 3}, "structure": {"method": "A learned potential's quench, last relaxed in r²SCAN+rVV10 by our DFT code.", "cubic_cell_side_angstrom": 10.562, "positions_angstrom": {"Al": [[4.23, 9.25, 8.73], [8.73, 2.57, 4.44], [3.53, 1.42, 7.8], [8.0, 3.88, 1.6], [1.27, 10.55, 7.89], [8.29, 9.02, 1.62], [5.55, 1.89, 5.29], [9.3, 0.22, 6.18], [10.22, 3.83, 10.3], [0.83, 3.67, 2.13], [2.86, 6.62, 7.51], [5.8, 9.51, 3.84], [4.28, 0.55, 0.67], [7.51, 3.97, 6.35], [9.21, 6.26, 8.76], [1.64, 3.68, 7.91], [4.31, 3.26, 9.54], [6.85, 0.98, 2.38], [9.63, 6.41, 1.31], [4.16, 7.69, 0.52], [1.03, 2.11, 5.63], [10.5, 8.08, 6.85]], "O": [[4.4, 8.69, 4.53], [5.55, 7.03, 10.46], [4.13, 7.64, 8.13], [1.69, 4.71, 3.28], [1.7, 1.61, 7.21], [0.2, 9.88, 6.68], [6.25, 5.18, 6.11], [8.99, 8.3, 3.08], [7.51, 6.23, 9.14], [2.61, 6.91, 0.15], [9.88, 5.7, 10.22], [2.98, 10.26, 8.08], [3.63, 5.52, 6.38], [8.12, 10.42, 7.36], [10.48, 2.44, 0.93], [4.03, 9.4, 10.53], [6.89, 8.51, 4.77], [8.95, 4.24, 5.27], [5.92, 9.66, 8.5], [8.07, 3.62, 7.91], [9.86, 1.81, 5.74], [8.18, 9.73, 9.87], [2.31, 2.58, 2.13], [2.07, 1.36, 4.45], [3.95, 1.51, 9.75], [0.48, 6.82, 2.26], [3.28, 0.19, 2.15], [9.79, 5.78, 7.21], [3.7, 4.48, 0.07], [1.23, 4.53, 0.56], [9.71, 8.0, 8.55], [2.3, 7.25, 3.98], [5.85, 0.73, 3.97], [5.57, 1.55, 1.32], [7.98, 7.2, 1.02], [6.72, 5.0, 1.16], [0.15, 6.1, 4.83], [0.37, 10.21, 9.36], [8.73, 10.36, 4.6], [4.84, 1.29, 6.71], [0.27, 3.31, 8.82], [7.62, 2.66, 2.84], [4.1, 7.69, 2.21], [10.16, 2.44, 3.31], [2.1, 5.38, 8.68], [5.93, 3.72, 9.37], [8.38, 3.36, 10.46], [0.76, 0.38, 2.35], [9.1, 8.01, 5.82], [3.34, 3.22, 8.07], [7.1, 1.44, 9.22], [7.22, 2.48, 5.47], [9.93, 8.64, 0.64], [8.69, 0.47, 1.81], [9.5, 4.71, 1.98], [4.73, 3.45, 4.81], [1.52, 7.53, 7.01], [0.95, 3.91, 6.18], [4.67, 5.95, 4.06], [6.66, 9.66, 2.22]], "Si": [[2.37, 5.36, 10.31], [2.19, 1.16, 2.85], [10.03, 1.35, 2.05], [1.15, 6.18, 3.58], [6.91, 6.29, 0.13], [10.27, 5.0, 5.9], [7.27, 10.51, 8.69], [8.48, 8.74, 4.53], [3.9, 7.39, 3.76], [9.73, 9.2, 9.7], [7.35, 3.03, 9.21], [4.77, 4.97, 5.42]], "Sr": [[4.51, 3.86, 2.33], [6.42, 7.56, 7.06], [1.62, 8.81, 1.61]]}}, "density": {"method": "The volume that VASP's r²SCAN+rVV10 gave after the learned potential's quench.", "known_error": "It was 4% from the measured density (root mean square) in 45 oxide glasses and dense films.", "g_per_cm3": 3.03}, "thermal_conductivity": {"method": "Calculated by the harmonic theory of Allen and Feldman, in r²SCAN+rVV10 without spin, by our plane-wave PAW DFT code. That relaxed the cell's atoms again at its volume, to 0.003 eV/Å, and found its force constants by perturbation theory, at 500 eV and Γ. They were interpolated to 4×4×4 wavevectors, with the long-ranged forces of the Born charges. A mode's diffusivity sums its couplings to the others by the heat flux, and we gave that sum's delta function a Gaussian's standard deviation of 1.5 meV, which is four spacings of the lower half of the modes. The modes have Bose–Einstein statistics, and the structure is frozen at every temperature. Anharmonicity, the long free paths of sound waves, any electrons' heat and a film's interfaces are left out.", "known_error": "It usually reads low, and it failed its check on films. For about 55 bulk oxide glasses at room temperature, it gave a median 0.8 of the measured value, and 0.65 to 1.1 for eight in ten. About a quarter of those were measured as diffusivities, which we multiplied by our own heat capacities. For 19 oxide and nitride films the median was 0.8 too, but that range was 0.5 to 1.6, and it predicted the changes between one laboratory's films no better than assuming none. In–Zn and In–Ga–Zn oxides read 0.45 to 0.75, and no oxide of Hf or Zr could be checked. Other temperatures are nearly unchecked, and the cold values can be much lower still, as Si₃N₄'s was at 100 K.", "at_300_k_w_per_m_k": 1.07, "along_x_y_and_z_at_300_k_w_per_m_k": [1.08, 1.13, 1.01], "by_temperature_w_per_m_k": {"100 K": 0.477, "150 K": 0.702, "200 K": 0.867, "250 K": 0.986, "300 K": 1.07, "400 K": 1.19, "500 K": 1.26, "600 K": 1.3}}, "dielectric_response": {"method": "Perturbation theory in r²SCAN+rVV10 by our DFT code, on a shifted 2×2×2 mesh, with the ions' part from the harmonic modes at Γ. One soft mode can dominate that part in a cell.", "known_error": "These weren't themselves checked against measurements. In 356 oxide cells both constants were a median 2% above those of a method in VASP, whose static constant erred by about 25% against measured oxides. That one was 1.6 to 1.8 times too high for five of nine films with much La or Zr, and only 0.4 to 0.6 of the four highest measured constants, those of Nb₂O₅, SrTa₂O₆, LaLuO₃ and a bismuth borate.", "electronic_dielectric_constant": 2.63, "static_dielectric_constant": 8.28, "mean_born_charges_e": {"Al": 2.75, "O": -1.76, "Si": 3.15, "Sr": 2.5}}, "run_times": ["r²SCAN+rVV10 relaxation, perturbation theory with a field and Allen–Feldman sums in our DFT code (97 atoms): 336 s on 16 vCPUs (AMD EPYC)."]}